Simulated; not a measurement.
{"formula": "Ca3Au2Al9", "space_group": "Immm", "property": "Mössbauer parameters", "of": {"nucleus": "197Au"}, "method": {"name": "r²SCAN", "program": "dft", "known_error": "Those of linear gold(I) were 11 to 38% too small, and those of square-planar gold(III) up to 1.9 mm/s off, most of all where the measured one is near zero."}, "notes": ["Spin–orbit coupling is left out, which can move the gradients at and beside Au. In our tests it moved some heavy elements' by next to nothing, and Bi's in Bi₂Se₃ by over half.", "The line was fitted to shifts from −1.47 to +2.45 mm/s, so one outside that range may be further off."], "values": {"sites": {"Au": {"isomer_shift_mm_per_s": null, "quadrupole_splitting_mm_per_s": -0.92, "Vzz_1e21_V_per_m2": -8.01, "asymmetry": 0.69, "Vzz_axis": "along c"}}}, "structure": {"cell": {"a": 4.347, "b": 10.173, "c": 12.567}, "sites": [["Ca", "2a", 0, 0, 0], ["Ca", "4i", 0, 0, 0.3086], ["Au", "4h", 0, 0.2111, 0.5], ["Al", "2d", 0.5, 0, 0.5], ["Al", "8l", 0, 0.2821, 0.1312], ["Al", "8l", 0, 0.3688, 0.3372]], "relaxed_in": "r²SCAN", "starting_structure": "a calculated one from the Alexandria database"}, "ground_state": {"method": "r²SCAN", "program": "dft", "energy_above_hull_meV_per_atom": 66, "magnetic_order": "none"}, "notes_on_the_results": {"notes": ["The parameters are for atoms at rest. Velocities are for the γ ray of 77.3 keV. The splitting has the sign of eQVzz, for the ground level's tabulated quadrupole moment Q of +547 mb (Stone, IAEA, INDC(NDS)-0833, 2021).", "At Au the isomer shift comes out as +3.67 mm/s.", "By Löwdin's projections in the DFT code, Au's d orbitals hold 9.55 electrons, and dxy + dx²−y² − (dxz + dyz)/2 − dz² is +0.04, with z along the axis of Vzz. These counts move charge from anions to cations, so they compare only between sites with like neighbours, and to about 0.03 electron. A positive imbalance makes Vzz more positive, but uneven p orbitals, which aren't counted, often outweigh it.", "The isomer shift is against a source in Pt, from the density at the nucleus by a straight line that is fitted to the measured shifts of 12 sites. It misses those by nearly a fifth of their range, so the shift isn't given as a value."]}, "run_times": {"this_property": ["r²SCAN single point with electric field gradients (14 atoms, 675 k-points): 61 s on 4 vCPUs (Intel Xeon).", "r²SCAN single point with electric field gradients on a coarser k-mesh as a check (14 atoms, 324 k-points): 32 s on 4 vCPUs (Intel Xeon).", "r²SCAN single point (14 atoms, 324 k-points): 9 s on 16 vCPUs (AMD EPYC).", "Together these used 8.6 vCPU-minutes."]}}